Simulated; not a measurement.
{"formula": "Sc2SnO", "space_group": "Pnma", "property": "relaxed structure and formation energy", "method": {"name": "r²SCAN", "program": "dft", "known_error": "On compounds other than oxides and halides in our tests, it missed measured formation enthalpies by 0.06 eV per atom and volumes by 1.6% on average. Its competing phases and elements may have used any of our builds. Put on one zero, their energies agreed within 0.13 meV per atom in nine of ten, but about one magnetic run in fifty ended in another state."}, "notes": ["A learned potential took the relaxation's first steps, and DFT finished it. No distortion of lower symmetry was looked for, except any that an order of spins or orbitals brings, so the crystal may be unstable against one.", "The values with spin–orbit coupling rest on a further run, with no atom moved and the spins started along c. All the others leave it out.", "The hull is built from a list of measured and predicted phases of these elements, in the same method. Most of those were relaxed by a learned potential and then loosely by DFT, which in a few left the potential's cell as it was.", "In our tests the cohesive energies of 22 transition metals missed by 0.4 eV per atom on average, and a compound carries its elements' errors in proportion.", "The states at the Fermi level are averaged over about 0.1 eV.", "A label such as Sc1 counts that element's sites, in the structure's order.", "The formation energy is relative to hcp Sc (ferromagnetic in r²SCAN, unlike the real metal; the moments lower that metal by about 40 meV per Sc atom), grey Sn and O₂ molecules.", "Our list of phases has no other structure of this formula, so none was compared."], "caution": "Some of these results are doubtful; see the notes after them.", "values": {"formation_energy_eV_per_atom": -1.942, "energy_above_hull_meV_per_atom": 95, "cohesive_energy_eV_per_atom": 5.48, "band_gap_eV": 0.0, "states_at_fermi_level_per_eV_per_atom": 0.42, "unenhanced_sommerfeld_coefficient_mJ_per_K2_per_mol_of_atoms": 0.99, "density_g_per_cm3": 4.79, "volume_Å3_per_atom": 19.46, "magnetic_order": "ferromagnetic", "kind_of_order_is_decided_in_this_method": true, "net_moment_μB_per_formula_unit": 0.54, "formation_energy_with_spin_orbit_eV_per_atom": -1.943, "band_gap_with_spin_orbit_eV": 0.0, "states_at_fermi_level_with_spin_orbit_per_eV_per_atom": 0.43, "dimensions_of_bonding": 3, "is_polar": false, "nearest_neighbours_Å": {"Sc–O": 2.01, "Sc–Sn": 3.0}, "neighbours": {"Sc1": "1 O at 2.01 Å, 5 Sn (1 at 3.14, 2 at 3.15 and 2 at 3.36 Å) and 7 Sc at 3.41 to 3.63 Å", "Sc2": "3 O at 2.08 Å, 3 Sn (1 at 3.00 and 2 at 3.03 Å) and 9 Sc at 3.19 to 3.63 Å", "Sn": "8 Sc at 3.00 to 3.36 Å and 2 Sn at 3.44 Å", "O": "4 Sc (1 at 2.01 and 3 at 2.08 Å) [OSc₄ tetrahedron, angles 100 to 116°]"}, "lowest_mixture_of_other_formulas": [{"formula": "Sc2O3", "space_group": "Ia-3", "share_of_atoms": 0.417, "formation_energy_eV_per_atom": -3.857, "structure_is_from": "the Materials Project"}, {"formula": "Sc6Sn5", "space_group": "Ibam", "share_of_atoms": 0.393, "formation_energy_eV_per_atom": -0.729, "structure_is_from": "the Materials Project"}, {"formula": "Sc5Sn3", "space_group": "P6_3/mcm", "share_of_atoms": 0.191, "formation_energy_eV_per_atom": -0.753, "structure_is_from": "the Materials Project"}], "energy_above_that_mixture_meV_per_atom": 95}, "structure": {"cell": {"a": 9.743, "b": 3.442, "c": 9.284}, "sites": [["Sc", "4c", 0.0724, 0.25, 0.1949], ["Sc", "4c", 0.1241, 0.25, 0.5634], ["Sn", "4c", 0.1891, 0.25, 0.8794], ["O", "4c", 0.487, 0.25, 0.1086]], "relaxed_in": "r²SCAN", "before_relaxation": {"source": "a calculated one from the Alexandria database", "space_group": "Pnma", "cell": {"a": 9.855, "b": 3.432, "c": 9.324}, "sites": [["Sc", "4c", 0.0741, 0.25, 0.1941], ["Sc", "4c", 0.1231, 0.25, 0.5659], ["Sn", "4c", 0.1883, 0.25, 0.8814], ["O", "4c", 0.4901, 0.25, 0.1099]]}}, "notes_on_the_results": {"notes": ["Through its 1 O, Sc1 shares corners with 3 Sc (Sc–O–Sc 114 to 116°). Through its 3 O, Sc2 shares edges with 2 Sc, and corners with 5 Sc (Sc–O–Sc 112 to 116°). That count leaves out Sn.", "DFT often gives a metal weak moments that the real one lacks, so this one's may not be real."]}, "run_times": {"relaxation_and_ground_state": ["The learned potential PET-MAD, first guess at the structure, which DFT may not use (16 atoms): 11 s on 4 vCPUs (AMD EPYC).", "r²SCAN single point, 7 runs (16 atoms): from 12 s (32 k-points, spin-polarised) to 8.3 min (288 k-points, spin-polarised) on 4 vCPUs, summing to 12 min.", "r²SCAN single point, 8 runs (spin-polarised): from 8 s (16 atoms, 108 k-points, light settings) to 3.7 min (32 atoms, 56 k-points, light settings) on 16 vCPUs, summing to 8.9 min.", "r²SCAN single point, 2 runs (32 atoms, spin-polarised, light settings): 5 s (54 k-points) and 5 s (56 k-points) on one H100 GPU.", "r²SCAN relaxation (16 atoms, 126 k-points, spin-polarised, 7 steps): 32 s on 16 vCPUs (AMD EPYC).", "r²SCAN relaxation (16 atoms, 126 k-points, 5 steps): 41 s on 4 vCPUs (Intel Xeon 6975P-C).", "r²SCAN relaxation (16 atoms, 288 k-points, 5 steps): 4 s on one H100 GPU.", "r²SCAN single point with band energies (16 atoms, 288 k-points, bands at 156 k-points, spin-polarised): 2.6 min on 4 vCPUs (AMD EPYC).", "r²SCAN single point with density of states (16 atoms, 72 k-points, 576-point k-mesh for the density of states, spin-polarised): 22 s on 16 vCPUs (AMD EPYC).", "r²SCAN+SOC single point with density of states (16 atoms, 72 k-points, 576-point k-mesh for the density of states): 3.6 min on 16 vCPUs (AMD EPYC).", "Together these used 4.6 vCPU-hours and 14 s of an H100."]}}